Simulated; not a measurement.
{"formula": "GaAl3P4", "space_group": "P-43m", "property": "point defect", "of": {"defect": "P on Ga's site"}, "method": {"name": "HSE06 supercell at one k-point, with the atoms relaxed from where r²SCAN left them after a search in PBEsol, and corrected for its size, with r²SCAN's changes of energy in a larger supercell of 96 atoms", "program": "VASP 6.6.1, with our DFT code for the band gap and the permittivities, and pydefect 0.10.1 for the correction", "known_error": "This sort of defect wasn't checked systematically, but donors' levels deeper than 0.1 eV were 0.3 eV from measured ones on average, and anion vacancies' 0.5 eV; those tests had no larger supercell and no relaxation in the hybrid."}, "notes": ["Only the nearest neighbours are listed, so longer bonds may be left out.", "The remaining notes are on the crystal's structure and ground state.", "The gap in r²SCAN is typically 20 to 30% too narrow, by our tests."], "structure": {"cell": {"a": 5.474}, "sites": [["Ga", "1a", 0, 0, 0], ["Al", "3c", 0, 0.5, 0.5], ["P", "4e", 0.2502, 0.2502, 0.2502]], "relaxed_in": "r²SCAN", "starting_structure": "an ordered model of a disordered alloy, made by putting other elements into a structure from the Materials Project or the Crystallography Open Database and relaxing it with the learned potential PET-OMat"}, "values": {"host_band_gap_eV": 2.31, "stable_charges": [2, 1, 0, -1], "transition_levels": [{"charges": "+2/+1", "above_valence_band_eV": 1.25, "below_conduction_band_eV": 1.07}, {"charges": "+1/0", "above_valence_band_eV": 1.6, "below_conduction_band_eV": 0.71}, {"charges": "0/-1", "above_valence_band_eV": 2.11, "below_conduction_band_eV": 0.2}], "capture_of_a_carrier": {"charge_before": 1, "captures": "hole", "zero_phonon_line_eV": 1.25, "relaxation_energy_eV": 0.25, "mean_phonon_energy_meV": 42, "huang_rhys_factor": 6.0, "classical_barrier_to_nonradiative_capture_eV": 0.97, "emission_peak_if_radiative_eV": 0.99, "emission_width_at_300_K_eV": 0.3}}, "ground_state": {"method": "r²SCAN", "program": "our DFT code", "energy_above_hull_meV_per_atom": 3, "magnetic_order": "none"}, "notes_on_the_results": {"notes": ["Charges from +2 to −2 were calculated, in a supercell of 48 atoms whose images lie 9.5 Å apart. There, at one mean-value k-point, away from Γ, VASP relaxed 15 defect structures with PBEsol, and then, with r²SCAN, the best at each charge that the defect held. A relaxation stops, often at its first step in the second functional, once it is predicted to gain under 4 meV more in the first or 8 meV in the second, and that gain is counted. One that runs out of steps may have up to 50 meV left. The size correction (after Kumagai and Oba) uses a static permittivity of 10.0.", "VASP then relaxed the perfect cell and five of the defect's structures in HSE06, on the same lattice. The perfect cell's atoms hardly moved. The valence-band top is the perfect cell's highest level, moved by r²SCAN's step from its k-point to the true top, and the gap of 2.3 eV is HSE06's by our DFT code.", "With r²SCAN, VASP also relaxed the states that are stable or nearly so in a larger supercell, of 96 atoms whose images lie 13.4 Å apart, and corrected them likewise. That changed their energies by +0.03 eV at +2, −0.02 eV at +1, −0.06 eV at 0, −0.04 eV at −1 and 0.00 eV at −2. HSE06 wasn't run in that cell, and its energies at those charges are given the same changes.", "As the Fermi level rises through the gap, the defect's charge goes from +2 to +1, then 0, then −1. (+2/+1) lies 1.25 eV above the valence-band top and 1.07 eV below the conduction-band bottom. (+1/0) lies 1.60 eV above the valence-band top and 0.71 eV below the conduction-band bottom. (0/−1) lies 2.11 eV above the valence-band top and 0.20 eV below the conduction-band bottom.", "Counting from the valence-band top, the study from r²SCAN's energies, in the same gap, has (+2/+1) at 1.14 eV; (+1/0) at 1.54 eV; (0/−1) at 2.14 eV.", "At a charge of +2, it has 4 P at 2.24 Å, where Ga had 4 P at 2.37 Å. At a charge of +1, with one unpaired electron and 79% of the atoms' spin on five P, it has 4 P at 2.32 Å, where Ga had 4 P at 2.37 Å. At a charge of 0, it has 4 P at 2.39 to 2.43 Å, where Ga had 4 P at 2.37 Å. At a charge of −1, with one unpaired electron and 54% of the atoms' spin on two P, it has 3 P at 2.28 to 2.34 Å, where Ga had 4 P at 2.37 Å, and lies 1.1 Å off the site.", "The defect's own relaxation in HSE06 gained 0.00 eV at +2, 0.01 eV at +1, 0.00 eV at 0, 0.01 eV at −1 and 0.01 eV at −2.", "At a charge of +1 the defect can capture a hole from the valence-band top, which frees 1.25 eV. The atoms then move, by 1.2 amu^½ Å in mass-weighted distance, and give 0.25 eV to phonons, so the emission peaks at 0.99 eV. Of that relaxation, 0.05 eV is the correction for the cell's size, mostly for the ions' polarisation beyond it. The motion and its forces are only those within the cell. By the forces that set off that motion, the phonons' mean energy is 42 meV, and so the Huang–Rhys factor is 6.0. That makes the band 0.24 eV wide at half its height in the cold, and 0.30 eV at 300 K. The two states' parabolas cross 0.97 eV up, which is the classical barrier to capture without light. Any error in HSE06's gap passes into these energies. Stiff modes rule the phonons' mean energy, so the Huang–Rhys factor is a lower bound. In our one test, HSE06 put the emission of C in GaN 0.6 eV too low."]}, "run_times": {"this_property": ["Our DFT code, r²SCAN single point (8 atoms, 54 k-points): 3 s on 4 vCPUs (AMD EPYC 9R45).", "Our DFT code, HSE06 single point with band energies (8 atoms, 54 k-points, bands at 1 k-point): 11 s on 16 vCPUs (AMD EPYC).", "Our DFT code, r²SCAN single point with band energies (8 atoms, 108 k-points, bands at 4 k-points): 4 s on 4 vCPUs (AMD EPYC).", "Our DFT code, r²SCAN DFPT Γ-point phonons, permittivity and Born charges with their ground state (8 atoms, 5×5×5 k-mesh, 5×5×5 k-mesh for the density and further k-points of its own for the field's response): 39 s on 4 vCPUs (Intel Xeon 6975P-C).", "pydefect, finite-size charge corrections, 24 runs: 1 to 2 s each on 4 vCPUs (AMD EPYC), summing to 46 s.", "Its runs, timed or not, include those on the perfect crystal, and the semilocal search for the defect's structures."]}}